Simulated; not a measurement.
{"formula": "Y4SiSbTe2", "space_group": "P2/m", "property": "optical response and colour of a metal", "method": {"name": "r²SCAN+rVV10", "program": "dft", "known_error": "In our tests on 21 metals, its reflectance near 633 nm missed the measured one by 4 percentage points in the median, but by 19 to 28 in copper, TiN and AuAl₂, and in an earlier test by 38 in VN."}, "notes": ["The spectrum is that of independent particles, without local fields or spin–orbit coupling. The free electrons' damping isn't calculated, but taken as 0.1 eV. The transitions between bands are smeared by 0.1 eV, and their lifetimes, which would smooth peaks and dips, are left out.", "A reflectance is a flat surface's at normal incidence, and the colour is that of its mirror reflection in daylight. They and ε are means over polarisations. The film is free-standing and has that mean ε, and the sunlight is AM1.5G. The sphere is far smaller than the wavelength, and a value for a range is a mean over photon energy. The dip is the lowest clear local minimum from 390 to 750 nm, and its place is only rough.", "The lowest plasmon is taken as the first energy at which ε₁ rises through zero with an ε₂ under 2, or under 5 if that zero is sharp. The strongest peak of energy loss can lie far higher."], "values": {"unscreened_plasma_energy_of_free_electrons_eV": 3.45, "least_unscreened_plasma_energy_over_polarisations_eV": 3.29, "polarisation_of_plasmon_and_onset": "none, as they are those of the mean ε", "lowest_plasmon_eV": 0.93, "interband_onset_eV": null, "width_of_clear_window_above_plasmon_eV": 0.18, "reflectance_percent": {"450 nm": 31, "550 nm": 37, "633 nm": 37, "650 nm": 37}, "permittivity_at_633_nm": {"ε1": 8.0, "ε2": 11}, "dip_in_reflectance": {"wavelength_nm": 440, "reflectance_percent": 31}, "interband_ε2": {"0.5 eV": 1.1, "0.75 eV": 0.28, "1 eV": 0.33, "1.25 eV": 3.3, "1.5 eV": 7.7, "2 eV": 10, "3 eV": 7.6, "5 eV": 10}, "colour_CIELAB": {"L*": 67, "a*": -1, "b*": 6, "C*": 6}, "sunlight_absorbed_by_an_opaque_piece_percent": 62, "daylight_through_a_10_nm_film_percent": 40, "width_of_hyperbolic_range_eV": 0.0, "absorption_of_a_small_sphere_in_water_um2_per_um3": {"400 to 700 nm": 14, "700 to 1350 nm": 4.6}, "mean_interband_ε2_from_800_to_2500_nm": 2.3}, "structure": {"cell": {"a": 7.467, "b": 4.283, "c": 7.507, "beta": 109.27}, "sites": [["Y", "2m", 0.2416, 0, 0.771], ["Y", "2n", 0.2291, 0.5, 0.2237], ["Si", "1a", 0, 0, 0], ["Sb", "1e", 0.5, 0.5, 0], ["Te", "1f", 0, 0.5, 0.5], ["Te", "1g", 0.5, 0, 0.5]], "relaxed_in": "r²SCAN+rVV10", "starting_structure": "a calculated one from the Alexandria database"}, "ground_state": {"method": "r²SCAN+rVV10", "program": "dft", "energy_above_hull_meV_per_atom": 11, "magnetic_order": "none"}, "notes_on_the_results": {"notes": ["The free electrons' plasma energy is 3.45 eV (3.6 along b, 3.5 nearly perpendicular to the bc plane and 3.3 at 9° from c). With the transitions between bands, the lowest plasmon lies at 0.93 eV, where the mean ε₁ rises through zero and ε₂, with the free electrons' part, is 1.7.", "Up to 8 eV, the mean ε₂ of the transitions between bands has local peaks of 10 at 2.0 eV and 11 at 4.8 eV. It is already over 1 at 0.3 eV, the lowest energy that is looked at, so no onset is given. But it falls under 1 higher up. Counting only energies below 5 eV, it stays there longest from 0.51 eV, and that stretch ends at 1.11 eV. It stays under 1 from the plasmon up to 1.11 eV, which is a clear window of 0.18 eV.", "At 633 nm, depending on the polarisation, the reflectance runs from 36 to 39%, a contrast of 2 points by the unrounded values.", "Between 0.5 and 5 eV, a small sphere of it in water absorbs with its most prominent peak at 0.86 eV, where its cross-section for each volume is 36 μm² per μm³ and ε is −3.9 + 2.2i for the polarisation that absorbs most. By 5 eV that cross-section has risen further, to 44. The sphere's plasmon needs ε₁ near −3.5 and a small ε₂.", "From 5.16 eV to 5.73 eV, ε₁ is negative for one polarisation and positive for another. But to count as hyperbolic it has to be larger in size than ε₂ in both, and no such range is 0.05 eV wide. Within that stretch it comes nearest at 5.56 eV, where ε is −1.4 + 8.7i at 5° from a and 0.46 + 7.8i nearly perpendicular to the ab plane."]}, "run_times": {"this_property": ["r²SCAN+rVV10 single point with independent-particle optics (8 atoms, 250 k-points, 131 bands, k·p interpolation between the k-points): 34 s on 16 vCPUs (AMD EPYC)."]}}